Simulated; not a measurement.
{"formula": "Tl3In2I5", "space_group": "C2/m", "property": "Bader charges", "method": {"name": "r²SCAN+rVV10, with Bader's analysis of the density", "program": "our DFT code", "known_error": "In our tests on over 100 crystals, our DFT code's and VASP's mean charges of an element differed by 0.01 e in the median, and by about 0.3 e at most, in perchlorates, where our DFT code's match a calculation with all the electrons."}, "notes": ["A Bader charge is not an oxidation state: in a salt it's usually smaller, and in an alloy it also counts how the atoms share the space.", "Our own script averages the atoms' charges, and gives any maximum of the density on a bond between two like atoms of a non-metal or metalloid to those atoms.", "The values leave out spin–orbit coupling.", "The remaining notes are on the crystal's structure and ground state.", "Without spin–orbit coupling, the gap in r²SCAN+rVV10 of a halide of Tl or Pb is typically about 10% too narrow.", "With spin–orbit coupling a gap in r²SCAN+rVV10 is usually too narrow, so it needn't be nearer the real one than the gap without."], "values": {"mean_charges_e": {"Tl": 0.58, "In": 0.63, "I": -0.6}, "mean_basin_volumes_Å3": {"Tl": 33.7, "In": 32.3, "I": 50.0}}, "structure": {"cell": {"a": 16.25, "b": 4.9, "c": 11.984, "beta": 119.46}, "sites": [["Tl", "2a", 0, 0, 0], ["Tl", "4i", 0.2022, 0, 0.7998], ["In", "4i", 0.401, 0, 0.5988], ["I", "2c", 0, 0, 0.5], ["I", "4i", 0.199, 0, 0.3029], ["I", "4i", 0.4006, 0, 0.1023]], "relaxed_in": "r²SCAN+rVV10", "starting_structure": "a calculated one from the Alexandria database"}, "ground_state": {"method": "r²SCAN+rVV10", "program": "our DFT code", "energy_above_hull_meV_per_atom": 37, "magnetic_order": "none"}, "run_times": {"this_property": ["Our DFT code, r²SCAN+rVV10 single point with Bader charges (10 atoms, 108 k-points): 18 s on 16 vCPUs (Intel Xeon)."]}}